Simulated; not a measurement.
{"material": "YB₂ on SiGe(110)", "family": "metallic compounds on silicon and germanium", "design": {"semiconductor": "SiGe", "face": "(110)", "contact": "YB2"}, "name": "YB₂ on SiGe(110)", "semiconductor": "SiGe", "semiconductor_face": "(110)", "contact": "YB2", "contact_structure": "relaxed from COD 1510853", "contact_space_group": "P6/mmm", "spin": "none, so any magnetic order is left out", "terminating_element": null, "segregated_element": null, "method": "Periodic cells of alternating semiconductor and contact, each with two interfaces and its own orientation of the contact, which takes the strain. The learned potential PET-MAD chose each cell's endings and arrangement. Our DFT code then relaxed all but the semiconductor's middle in r²SCAN (PAW, 480 eV). A barrier joins r²SCAN's Fermi level to the bulk's HSE06 band edges through the electrostatic potential in that middle, with spin–orbit coupling in the valence edge. It and the interface energy are means of the cell's two interfaces. The interface energy is against the bulk semiconductor and the strained contact, whose strain energy is the learned potential's, at the chemical potentials given, which are in the middle of any range that is left free, and against the pure element for any added atoms. That with no reservoir has each cell at the potentials that favour it least, of those that the two crystals allow. A relaxation has settled once its forces are under 0.12 eV/Å and the next step promises under 0.03 eV, or once they are under 0.35 eV/Å and two steps have gained under 0.03 eV.", "check_against_measurements": {"summary": "This method failed its comparison with measurements on such contacts. Against published barriers of 12 compound contacts on Si and Ge, half of them sputtered nitrides and most with one reading, it was 0.30 eV off (root mean square). The difference between two contacts was 0.36 eV off, which is worse than the 0.26 eV of predicting none, and had the right sign in only 7 of 18 pairs that differ by 0.2 eV or more. Three of the nitrides, including the worst miss, had an amorphous layer at the interface, which the calculation lacks, but it fails without them too. SiGe and interface energies are unchecked. So these values are this method's, and aren't known to be a real contact's.", "properties": {}}, "notes": ["every interface is clean and at 0 K; the search lets the outer 3 to 4 Å of each crystal mix, which for a reactive metal can take up most or all of the contact, as that may be only 11 Å thick", "the search is short and can miss the lowest arrangement, and the barriers have no image lowering or band bending", "the k-mesh is shifted to leave out the zone's centre, so states at a band's very edge aren't sampled; a negative barrier means that the Fermi level lies in the band, and its size is rough", "VASP supplied the band edges' small steps from the k-mesh to the true extrema, and the spin–orbit shift", "SiGe is an ordered crystal, which stands for the alloy with equal parts"], "electron_barrier_eV": 0.79, "hole_barrier_eV": 0.24, "hse06_band_gap_eV": 1.03, "interface_energy_J_per_m2": 0.77, "interface_energy_with_no_reservoir_J_per_m2": 1.4, "values_are": "means over the cells", "cells_without_a_result": 0, "barrier_standard_error_eV": 0.07, "barrier_standard_error_is": "from the 0.14 eV by which such a contact's cells usually scatter", "chemical_potentials_against_the_elements_eV": {"Si": 0.01, "Ge": 0.01, "Y": -0.97, "B": -0.48}, "cells": [{"contact_face": "(0001)", "contact_strains_percent": [-1.0, -3.0], "area_angstrom2": 108.7, "formula": "B72Ge65Si65Y48", "electron_barrier_eV": 0.87, "hole_barrier_eV": 0.17, "interface_energy_J_per_m2": 0.66, "k_mesh": [6, 2, 1], "largest_force_eV_per_angstrom": 0.056, "relaxation_settled": true, "thickest_mixed_layer_angstrom": 0.0, "contact_atoms": 120, "contact_atoms_over_3.6_angstrom_from_the_semiconductors": 96, "structure_from_the_learned_potential": {"lattice_angstrom": [[0.0, 5.545, 0.0], [-19.603, 0.0, 0.0], [2.626, -0.015, 40.141]], "species": ["B", "B", "B", "B", "B", "B", "B", "B", "B", "B", "B", "B", "B", "B", "B", "B", "B", "B", "B", "B", "B", "B", "B", "B", "Y", "Y", "Y", "Y", "Y", "Y", "Y", "Y", "Y", "Y", "Y", "Y", "Si", "Si", "Ge", "Ge", "Si", "Si", "Ge", "Ge", "Si", "Ge", "Ge", "Ge", "Si", "Si", "Ge", "Ge", "Si", "Si", "Ge", "Si", "Si", "Si", "Si", "Si", "Si", "Ge", "Ge", "Ge", "Ge", "Ge", "Si", "Si", "Si", "Si", "Si", "Ge", "Ge", "Ge", "Ge", "Ge", "Si", "Si", "Si", "Si", "Si", "Ge", "Ge", "Ge", "Ge", "Ge", "Si", "Si", "Si", "Si", "Si", "Ge", "Ge", "Ge", "Ge", "Ge", "Si", "Si", "Si", "Si", "Si", "Ge", "Ge", "Ge", "Ge", "Ge", "Si", "Si", "Si", "Si", "Si", "Ge", "Ge", "Ge", "Ge", "Ge", "Si", "Si", "Si", "Si", "Si", "Ge", "Ge", "Ge", "Ge", "Ge", "Si", "Si", "Si", "Si", "Si", "Ge", "Ge", "Ge", "Ge", "Ge", "Ge", "Ge", "Ge", "Ge", "Ge", "Si", "Si", "Si", "Si", "Si", "Si", "Ge", "Si", "Si", "Ge", "Ge", "Si", "Si", "Ge", "Ge", "Ge", "Si", "Ge", "Ge", "Si", "Si", "Ge", "Ge", "Si", "Si", "Y", "Y", "Y", "Y", "Y", "Y", "Y", "Y", "Y", "Y", "Y", "Y", "B", "B", "B", "B", "B", "B", "B", "B", "B", "B", "B", "B", "B", "B", "B", "B", "B", "B", "B", "B", "B", "B", "B", "B", "Y", "Y", "Y", "Y", "Y", "Y", "Y", "Y", "Y", "Y", "Y", "Y", "B", "B", "B", "B", "B", "B", "B", "B", "B", "B", "B", "B", "B", "B", "B", "B", "B", "B", "B", "B", "B", "B", "B", "B", "Y", "Y", "Y", "Y", "Y", "Y", "Y", "Y", "Y", "Y", "Y", "Y"], "cartesian_positions_angstrom": [[-6.862, 2.554, -16.194], [-16.664, 4.408, -16.192], [-16.685, 2.541, -16.193], [-6.882, 4.42, -16.192], [-18.318, 5.38, -16.171], [-8.514, 1.582, -16.172], [-18.312, 1.644, -16.167], [-5.231, 5.39, -16.169], [-15.032, 1.572, -16.169], [-8.511, 5.317, -16.166], [-5.234, 1.655, -16.164], [-0.349, 2.6, -16.159], [-10.141, 2.497, -16.16], [-0.339, 4.466, -16.157], [-15.037, 5.306, -16.162], [-3.598, 2.606, -16.155], [-13.406, 2.492, -16.156], [-10.149, 4.361, -16.157], [-3.604, 4.472, -16.153], [-13.399, 4.355, -16.154], [-1.972, 1.684, -16.133], [-1.974, 5.411, -16.13], [-11.774, 1.552, -16.131], [-11.774, 5.278, -16.128], [-18.293, 3.534, -14.389], [-8.489, 3.425, -14.386], [-5.256, 3.546, -14.383], [-15.061, 3.413, -14.377], [-1.97, 3.587, -14.302], [-11.771, 3.372, -14.288], [-6.872, 0.718, -14.275], [-16.675, 0.706, -14.274], [-10.13, 0.629, -14.196], [-0.331, 0.8, -14.188], [-13.415, 0.623, -14.188], [-3.612, 0.806, -14.182], [-13.659, 2.853, -11.911], [-9.856, 2.843, -11.91], [-0.04, 4.106, -11.896], [-3.864, 4.099, -11.895], [-17.589, 2.58, -11.86], [-5.916, 2.57, -11.852], [-7.795, 4.364, -11.843], [-15.707, 4.378, -11.837], [-1.951, 2.44, -11.789], [-11.751, 4.511, -11.772], [-13.722, 1.504, -9.868], [-9.789, 1.499, -9.866], [-3.919, 5.43, -9.87], [-19.592, 5.435, -9.87], [-17.654, 1.354, -9.806], [-5.856, 1.346, -9.8], [-7.85, 5.582, -9.81], [-15.662, 5.59, -9.804], [-1.954, 1.261, -9.75], [-11.758, 0.133, -9.749], [-5.88, 2.757, -7.853], [-17.635, 2.759, -7.855], [-1.956, 2.725, -7.841], [-9.798, 2.814, -7.861], [-13.717, 2.815, -7.86], [-7.833, 4.176, -7.854], [-15.679, 4.178, -7.853], [-3.914, 4.118, -7.858], [-11.756, 4.209, -7.84], [-19.597, 4.12, -7.858], [-11.76, 0.021, -5.871], [-7.841, 0.005, -5.884], [-3.92, -0.016, -5.898], [0.004, -0.016, -5.898], [-15.68, 0.005, -5.884], [-13.72, 1.404, -5.898], [-9.797, 1.404, -5.898], [-5.878, 1.382, -5.883], [-1.956, 1.366, -5.87], [-17.639, 1.383, -5.884], [-9.802, 2.772, -3.921], [-5.881, 2.772, -3.921], [-1.96, 2.772, -3.921], [-17.643, 2.772, -3.921], [-13.722, 2.772, -3.921], [-11.762, 4.158, -3.921], [-7.841, 4.158, -3.921], [-3.921, 4.158, -3.921], [0.0, 4.158, -3.921], [-15.682, 4.158, -3.921], [-7.841, 0.0, -1.96], [-3.921, 0.0, -1.96], [0.0, 0.0, -1.96], [-15.682, 0.0, -1.96], [-11.762, 0.0, -1.96], [-9.802, 1.386, -1.96], [-5.881, 1.386, -1.96], [-1.96, 1.386, -1.96], [-17.643, 1.386, -1.96], [-13.722, 1.386, -1.96], [-5.881, 2.772, 0.0], [-1.96, 2.772, 0.0], [-17.643, 2.772, 0.0], [-13.722, 2.772, 0.0], [-9.802, 2.772, 0.0], [-7.841, 4.158, 0.0], [-3.921, 4.158, 0.0], [0.0, 4.158, 0.0], [-15.682, 4.158, 0.0], [-11.762, 4.158, 0.0], [-3.921, 0.0, 1.96], [0.0, 0.0, 1.96], [-15.682, 0.0, 1.96], [-11.762, 0.0, 1.96], [-7.841, 0.0, 1.96], [-5.881, 1.386, 1.96], [-1.96, 1.386, 1.96], [-17.643, 1.386, 1.96], [-13.722, 1.386, 1.96], [-9.802, 1.386, 1.96], [-1.96, 2.772, 3.921], [-17.643, 2.772, 3.921], [-13.722, 2.772, 3.921], [-9.802, 2.772, 3.921], [-5.881, 2.772, 3.921], [-3.921, 4.158, 3.921], [0.0, 4.158, 3.921], [-15.682, 4.158, 3.921], [-11.762, 4.158, 3.921], [-7.841, 4.158, 3.921], [-0.002, 0.003, 5.884], [-15.686, 0.019, 5.871], [-11.766, 0.003, 5.884], [-7.846, -0.019, 5.898], [-3.922, -0.019, 5.898], [-1.962, 1.38, 5.882], [-17.646, 1.402, 5.896], [-13.723, 1.402, 5.896], [-9.804, 1.379, 5.882], [-5.883, 1.364, 5.868], [-7.845, 4.112, 7.857], [-3.924, 4.113, 7.857], [-15.687, 4.204, 7.838], [-0.006, 4.172, 7.851], [-11.764, 4.172, 7.852], [-13.728, 2.81, 7.858], [-17.647, 2.81, 7.858], [-1.961, 2.753, 7.854], [-9.811, 2.752, 7.853], [-5.886, 2.718, 7.841], [-15.691, 0.125, 9.748], [-5.887, 1.251, 9.748], [-19.596, 5.578, 9.806], [-11.784, 5.578, 9.807], [-9.79, 1.34, 9.799], [-1.985, 1.342, 9.801], [-7.854, 5.424, 9.87], [-3.923, 5.424, 9.871], [-13.723, 1.492, 9.863], [-17.656, 1.493, 9.864], [-15.686, 4.497, 11.768], [-5.89, 2.428, 11.787], [-0.041, 4.355, 11.836], [-11.732, 4.354, 11.836], [-9.856, 2.563, 11.853], [-1.92, 2.565, 11.856], [-7.803, 4.085, 11.89], [-3.974, 4.084, 11.892], [-17.59, 2.842, 11.906], [-13.786, 2.839, 11.907], [-4.246, 0.786, 14.188], [-7.527, 0.781, 14.19], [-17.332, 0.612, 14.194], [-14.044, 0.609, 14.194], [-10.784, 0.691, 14.278], [-0.988, 0.699, 14.278], [-15.688, 3.356, 14.29], [-5.887, 3.566, 14.309], [-18.977, 3.404, 14.383], [-12.4, 3.397, 14.383], [-9.168, 3.518, 14.389], [-2.605, 3.525, 14.391], [-15.688, 5.261, 16.125], [-15.685, 1.536, 16.128], [-5.886, 5.393, 16.13], [-5.885, 1.665, 16.134], [-14.06, 4.339, 16.15], [-17.311, 4.343, 16.151], [-7.518, 4.449, 16.154], [-4.253, 4.454, 16.155], [-17.321, 2.48, 16.155], [-14.054, 2.476, 16.155], [-4.261, 2.587, 16.157], [-7.51, 2.583, 16.157], [-12.424, 5.291, 16.162], [-18.951, 5.298, 16.161], [-9.146, 1.628, 16.165], [-2.623, 1.636, 16.167], [-12.426, 1.556, 16.168], [-18.944, 1.564, 16.169], [-2.629, 5.372, 16.169], [-9.143, 5.364, 16.169], [-10.794, 4.393, 16.189], [-0.997, 2.535, 16.192], [-10.776, 2.526, 16.191], [-0.975, 4.401, 16.191], [-15.686, 3.435, 18.112], [-14.057, 0.662, 18.122], [-18.949, 3.457, 18.127], [-17.315, 0.67, 18.122], [-2.621, 3.488, 18.129], [-0.983, 0.701, 18.137], [-5.885, 3.495, 18.115], [-4.256, 0.723, 18.126], [-9.147, 3.473, 18.129], [-7.514, 0.714, 18.126], [-12.422, 3.442, 18.127], [-10.785, 0.684, 18.136], [-14.053, 2.532, 20.067], [-12.417, 5.3, 20.07], [-17.319, 2.546, 20.069], [-15.687, 5.308, 20.067], [-0.982, 2.562, 20.072], [-18.952, 5.325, 20.071], [-4.249, 2.562, 20.068], [-2.615, 5.335, 20.07], [-7.514, 2.546, 20.07], [-5.882, 5.325, 20.069], [-10.781, 2.532, 20.072], [-9.147, 5.308, 20.072], [-14.049, 4.367, 20.067], [-12.416, 1.594, 20.07], [-17.314, 4.383, 20.069], [-15.682, 1.604, 20.067], [-0.978, 4.397, 20.072], [-18.947, 1.621, 20.072], [-4.25, 4.396, 20.069], [-2.614, 1.629, 20.071], [-7.517, 4.383, 20.071], [-5.884, 1.621, 20.069], [-10.782, 4.367, 20.072], [-9.149, 1.604, 20.072], [-15.688, 3.474, 22.016], [-14.051, 0.685, 22.009], [-18.951, 3.498, 22.031], [-17.322, 0.717, 22.021], [-2.611, 3.49, 22.018], [-0.977, 0.726, 22.023], [-5.887, 3.458, 22.017], [-4.25, 0.703, 22.01], [-9.15, 3.435, 22.032], [-7.521, 0.671, 22.023], [-12.413, 3.442, 22.018], [-10.779, 0.662, 22.025]]}, "structure_relaxed_in_r2scan": {"lattice_angstrom": [[0.0, 5.545, 0.0], [-19.603, 0.0, 0.0], [2.626, -0.015, 40.12]], "species": ["B", "B", "B", "B", "B", "B", "B", "B", "B", "B", "B", "B", "B", "B", "B", "B", "B", "B", "B", "B", "B", "B", "B", "B", "Y", "Y", "Y", "Y", "Y", "Y", "Y", "Y", "Y", "Y", "Y", "Y", "Si", "Si", "Ge", "Ge", "Si", "Si", "Ge", "Ge", "Si", "Ge", "Ge", "Ge", "Si", "Si", "Ge", "Ge", "Si", "Si", "Ge", "Si", "Si", "Si", "Si", "Si", "Si", "Ge", "Ge", "Ge", "Ge", "Ge", "Si", "Si", "Si", "Si", "Si", "Ge", "Ge", "Ge", "Ge", "Ge", "Si", "Si", "Si", "Si", "Si", "Ge", "Ge", "Ge", "Ge", "Ge", "Si", "Si", "Si", "Si", "Si", "Ge", "Ge", "Ge", "Ge", "Ge", "Si", "Si", "Si", "Si", "Si", "Ge", "Ge", "Ge", "Ge", "Ge", "Si", "Si", "Si", "Si", "Si", "Ge", "Ge", "Ge", "Ge", "Ge", "Si", "Si", "Si", "Si", "Si", "Ge", "Ge", "Ge", "Ge", "Ge", "Si", "Si", "Si", "Si", "Si", "Ge", "Ge", "Ge", "Ge", "Ge", "Ge", "Ge", "Ge", "Ge", "Ge", "Si", "Si", "Si", "Si", "Si", "Si", "Ge", "Si", "Si", "Ge", "Ge", "Si", "Si", "Ge", "Ge", "Ge", "Si", "Ge", "Ge", "Si", "Si", "Ge", "Ge", "Si", "Si", "Y", "Y", "Y", "Y", "Y", "Y", "Y", "Y", "Y", "Y", "Y", "Y", "B", "B", "B", "B", "B", "B", "B", "B", "B", "B", "B", "B", "B", "B", "B", "B", "B", "B", "B", "B", "B", "B", "B", "B", "Y", "Y", "Y", "Y", "Y", "Y", "Y", "Y", "Y", "Y", "Y", "Y", "B", "B", "B", "B", "B", "B", "B", "B", "B", "B", "B", "B", "B", "B", "B", "B", "B", "B", "B", "B", "B", "B", "B", "B", "Y", "Y", "Y", "Y", "Y", "Y", "Y", "Y", "Y", "Y", "Y", "Y"], "cartesian_positions_angstrom": [[-6.864, 2.542, -16.175], [-16.668, 4.414, -16.177], [-16.686, 2.525, -16.177], [-6.883, 4.43, -16.175], [-18.321, 5.37, -16.141], [-8.518, 1.586, -16.135], [-18.31, 1.637, -16.139], [-5.232, 5.383, -16.138], [-15.036, 1.572, -16.135], [-8.507, 5.318, -16.132], [-5.241, 1.651, -16.14], [-0.349, 2.582, -16.16], [-10.141, 2.493, -16.154], [-0.34, 4.463, -16.162], [-15.044, 5.303, -16.136], [-3.602, 2.59, -16.157], [-13.41, 2.486, -16.153], [-10.149, 4.373, -16.151], [-3.608, 4.471, -16.159], [-13.406, 4.366, -16.15], [-1.974, 1.678, -16.122], [-1.976, 5.398, -16.124], [-11.778, 1.558, -16.116], [-11.776, 5.279, -16.113], [-18.295, 3.524, -14.394], [-8.487, 3.427, -14.385], [-5.257, 3.539, -14.388], [-15.066, 3.411, -14.38], [-1.973, 3.581, -14.336], [-11.776, 3.373, -14.325], [-6.87, 0.716, -14.24], [-16.683, 0.7, -14.241], [-10.142, 0.633, -14.196], [-0.348, 0.784, -14.207], [-13.412, 0.626, -14.192], [-3.602, 0.791, -14.204], [-13.664, 2.853, -11.875], [-9.851, 2.849, -11.874], [-0.036, 4.118, -11.871], [-3.875, 4.114, -11.87], [-17.578, 2.638, -11.824], [-5.925, 2.624, -11.818], [-7.799, 4.334, -11.814], [-15.704, 4.348, -11.811], [-1.954, 2.49, -11.773], [-11.756, 4.477, -11.765], [-13.721, 1.496, -9.853], [-9.791, 1.491, -9.854], [-3.92, 5.444, -9.848], [-19.591, 5.448, -9.85], [-17.652, 1.359, -9.805], [-5.86, 1.352, -9.8], [-7.853, 5.579, -9.794], [-15.659, 5.586, -9.79], [-1.955, 1.273, -9.752], [-11.757, 0.12, -9.744], [-5.88, 2.758, -7.847], [-17.636, 2.76, -7.849], [-1.956, 2.732, -7.839], [-9.797, 2.81, -7.849], [-13.718, 2.812, -7.848], [-7.835, 4.174, -7.845], [-15.682, 4.176, -7.845], [-3.917, 4.123, -7.848], [-11.758, 4.202, -7.837], [-19.598, 4.125, -7.849], [-11.759, 0.016, -5.87], [-7.839, 0.004, -5.88], [-3.919, -0.012, -5.892], [0.004, -0.012, -5.893], [-15.68, 0.005, -5.88], [-13.721, 1.4, -5.894], [-9.798, 1.4, -5.894], [-5.879, 1.382, -5.881], [-1.958, 1.371, -5.872], [-17.64, 1.383, -5.882], [-9.802, 2.772, -3.921], [-5.881, 2.772, -3.921], [-1.96, 2.772, -3.921], [-17.643, 2.772, -3.921], [-13.722, 2.772, -3.921], [-11.762, 4.158, -3.921], [-7.841, 4.158, -3.921], [-3.921, 4.158, -3.921], [0.0, 4.158, -3.921], [-15.682, 4.158, -3.921], [-7.841, 0.0, -1.96], [-3.921, 0.0, -1.96], [0.0, 0.0, -1.96], [-15.682, 0.0, -1.96], [-11.762, 0.0, -1.96], [-9.802, 1.386, -1.96], [-5.881, 1.386, -1.96], [-1.96, 1.386, -1.96], [-17.643, 1.386, -1.96], [-13.722, 1.386, -1.96], [-5.881, 2.772, 0.0], [-1.96, 2.772, 0.0], [-17.643, 2.772, 0.0], [-13.722, 2.772, 0.0], [-9.802, 2.772, 0.0], [-7.841, 4.158, 0.0], [-3.921, 4.158, 0.0], [0.0, 4.158, 0.0], [-15.682, 4.158, 0.0], [-11.762, 4.158, 0.0], [-3.921, 0.0, 1.96], [0.0, 0.0, 1.96], [-15.682, 0.0, 1.96], [-11.762, 0.0, 1.96], [-7.841, 0.0, 1.96], [-5.881, 1.386, 1.96], [-1.96, 1.386, 1.96], [-17.643, 1.386, 1.96], [-13.722, 1.386, 1.96], [-9.802, 1.386, 1.96], [-1.96, 2.772, 3.921], [-17.643, 2.772, 3.921], [-13.722, 2.772, 3.921], [-9.802, 2.772, 3.921], [-5.881, 2.772, 3.921], [-3.921, 4.158, 3.921], [0.0, 4.158, 3.921], [-15.682, 4.158, 3.921], [-11.762, 4.158, 3.921], [-7.841, 4.158, 3.921], [-0.002, 0.002, 5.881], [-15.684, 0.014, 5.871], [-11.764, 0.002, 5.881], [-7.844, -0.015, 5.894], [-3.921, -0.015, 5.894], [-1.962, 1.381, 5.882], [-17.646, 1.398, 5.894], [-13.723, 1.398, 5.894], [-9.803, 1.381, 5.882], [-5.883, 1.369, 5.872], [-7.846, 4.119, 7.851], [-3.923, 4.119, 7.85], [-15.686, 4.198, 7.838], [-0.006, 4.171, 7.846], [-11.762, 4.17, 7.846], [-13.726, 2.807, 7.85], [-17.646, 2.807, 7.85], [-1.96, 2.754, 7.85], [-9.808, 2.754, 7.85], [-5.884, 2.727, 7.842], [-15.687, 0.112, 9.748], [-5.885, 1.266, 9.755], [-19.589, 5.576, 9.795], [-11.785, 5.576, 9.795], [-9.792, 1.348, 9.805], [-1.979, 1.348, 9.805], [-7.852, 5.439, 9.854], [-3.919, 5.439, 9.853], [-13.723, 1.487, 9.854], [-17.651, 1.487, 9.855], [-15.686, 4.467, 11.769], [-5.885, 2.48, 11.777], [-0.035, 4.333, 11.816], [-11.738, 4.333, 11.816], [-9.865, 2.621, 11.827], [-1.908, 2.622, 11.825], [-7.807, 4.105, 11.875], [-3.965, 4.106, 11.874], [-17.593, 2.842, 11.878], [-13.781, 2.841, 11.878], [-4.256, 0.775, 14.211], [-7.508, 0.771, 14.212], [-17.319, 0.617, 14.198], [-14.047, 0.613, 14.198], [-10.774, 0.688, 14.246], [-0.988, 0.699, 14.245], [-15.683, 3.359, 14.329], [-5.882, 3.566, 14.343], [-18.974, 3.409, 14.387], [-12.393, 3.399, 14.386], [-9.164, 3.511, 14.398], [-2.602, 3.521, 14.396], [-15.683, 5.264, 16.118], [-15.682, 1.543, 16.121], [-5.881, 5.383, 16.131], [-5.882, 1.663, 16.129], [-14.054, 4.351, 16.154], [-17.311, 4.357, 16.155], [-7.516, 4.449, 16.168], [-4.249, 4.455, 16.166], [-17.318, 2.478, 16.158], [-14.049, 2.471, 16.157], [-4.255, 2.574, 16.164], [-7.508, 2.568, 16.165], [-12.415, 5.29, 16.141], [-18.952, 5.301, 16.138], [-9.149, 1.623, 16.145], [-2.616, 1.634, 16.146], [-12.424, 1.559, 16.14], [-18.942, 1.569, 16.14], [-2.625, 5.367, 16.145], [-9.138, 5.356, 16.146], [-10.792, 4.4, 16.182], [-0.992, 2.525, 16.18], [-10.773, 2.512, 16.181], [-0.974, 4.414, 16.18], [-15.683, 3.427, 18.108], [-14.054, 0.657, 18.127], [-18.946, 3.454, 18.118], [-17.313, 0.669, 18.126], [-2.619, 3.492, 18.123], [-0.981, 0.702, 18.136], [-5.882, 3.5, 18.115], [-4.254, 0.725, 18.134], [-9.146, 3.471, 18.124], [-7.512, 0.713, 18.134], [-12.421, 3.433, 18.121], [-10.782, 0.679, 18.138], [-14.054, 2.52, 20.062], [-12.417, 5.284, 20.063], [-17.32, 2.538, 20.065], [-15.687, 5.295, 20.061], [-0.981, 2.556, 20.067], [-18.951, 5.315, 20.059], [-4.249, 2.556, 20.06], [-2.615, 5.327, 20.064], [-7.514, 2.538, 20.061], [-5.883, 5.315, 20.069], [-10.78, 2.52, 20.064], [-9.147, 5.295, 20.066], [-14.051, 4.37, 20.056], [-12.417, 1.599, 20.063], [-17.315, 4.388, 20.055], [-15.684, 1.611, 20.063], [-0.978, 4.406, 20.062], [-18.948, 1.631, 20.06], [-4.253, 4.406, 20.065], [-2.615, 1.642, 20.064], [-7.519, 4.388, 20.072], [-5.887, 1.632, 20.067], [-10.784, 4.37, 20.07], [-9.151, 1.611, 20.064], [-15.688, 3.47, 22.002], [-14.051, 0.678, 21.988], [-18.952, 3.5, 22.012], [-17.321, 0.713, 21.993], [-2.612, 3.493, 22.004], [-0.977, 0.725, 21.994], [-5.887, 3.455, 22.008], [-4.249, 0.703, 21.991], [-9.151, 3.427, 22.018], [-7.52, 0.669, 22.0], [-12.413, 3.433, 22.005], [-10.78, 0.657, 21.998]]}}, {"contact_face": "(10-10)", "contact_strains_percent": [-2.4, -3.0], "area_angstrom2": 108.7, "formula": "B72Ge58Si60Y45", "electron_barrier_eV": 0.7, "hole_barrier_eV": 0.33, "interface_energy_J_per_m2": 0.6, "k_mesh": [4, 2, 1], "largest_force_eV_per_angstrom": 0.057, "relaxation_settled": true, "thickest_mixed_layer_angstrom": 0.0, "contact_atoms": 117, "contact_atoms_over_3.6_angstrom_from_the_semiconductors": 83, "structure_from_the_learned_potential": {"lattice_angstrom": [[-7.841, 5.545, 0.0], [-3.921, -11.089, 0.0], [1.235, 1.806, 36.84]], "species": ["Y", "Y", "Y", "Y", "Y", "Y", "Y", "Y", "Y", "B", "B", "B", "B", "B", "B", "B", "B", "B", "B", "B", "B", "B", "B", "B", "B", "B", "B", "Y", "Y", "Y", "Y", "Y", "Y", "Y", "Y", "Y", "Si", "Si", "Ge", "Ge", "Si", "Ge", "Ge", "Ge", "Si", "Si", "Si", "Ge", "Si", "Ge", "Si", "Ge", "Si", "Si", "Si", "Ge", "Ge", "Ge", "Si", "Ge", "Si", "Si", "Si", "Si", "Si", "Ge", "Ge", "Ge", "Ge", "Ge", "Si", "Si", "Si", "Si", "Si", "Ge", "Ge", "Ge", "Ge", "Ge", "Si", "Si", "Si", "Si", "Si", "Ge", "Ge", "Ge", "Ge", "Ge", "Si", "Si", "Si", "Si", "Si", "Ge", "Ge", "Ge", "Ge", "Ge", "Si", "Si", "Si", "Si", "Si", "Ge", "Ge", "Ge", "Ge", "Ge", "Si", "Si", "Si", "Si", "Si", "Ge", "Ge", "Ge", "Ge", "Ge", "Si", "Si", "Si", "Si", "Si", "Ge", "Ge", "Ge", "Ge", "Ge", "Ge", "Si", "Ge", "Ge", "Ge", "Si", "Si", "Si", "Ge", "Si", "Si", "Ge", "Ge", "Si", "Si", "Ge", "Si", "Ge", "Ge", "Si", "Ge", "Si", "Si", "Si", "Y", "Y", "Y", "Y", "Y", "Y", "Y", "Y", "Y", "B", "B", "B", "B", "B", "B", "B", "B", "B", "B", "B", "B", "B", "B", "B", "B", "B", "B", "Y", "Y", "Y", "Y", "Y", "Y", "Y", "Y", "Y", "B", "B", "B", "B", "B", "B", "B", "B", "B", "B", "B", "B", "B", "B", "B", "B", "B", "B", "Y", "Y", "Y", "Y", "Y", "Y", "Y", "Y", "Y", "B", "B", "B", "B", "B", "B", "B", "B", "B", "B", "B", "B", "B", "B", "B", "B", "B", "B"], "cartesian_positions_angstrom": [[-3.333, 0.127, -15.547], [-10.272, -4.175, -15.542], [-0.705, -1.723, -15.542], [-7.668, -6.034, -15.535], [-5.054, -7.877, -15.534], [-5.934, 1.982, -15.53], [-2.878, -4.794, -15.456], [-8.101, -1.098, -15.448], [-5.503, -2.951, -15.444], [-4.84, -10.344, -14.702], [-10.057, -6.651, -14.624], [-7.464, -8.492, -14.619], [-2.669, -7.285, -14.483], [-3.087, -2.302, -14.48], [-5.314, -5.469, -14.479], [-8.286, 1.42, -14.471], [-7.895, -3.593, -14.448], [-5.71, -0.458, -14.441], [-11.338, -5.754, -13.857], [-6.182, -9.387, -13.847], [-8.76, -7.57, -13.756], [-6.63, -4.553, -13.704], [-6.975, 0.5, -13.701], [-3.962, -6.403, -13.669], [-1.792, -3.183, -13.663], [-9.248, -2.685, -13.614], [-4.356, -1.359, -13.609], [-1.842, -0.449, -12.582], [-8.972, -5.184, -12.546], [-4.618, 1.138, -12.541], [-3.958, -9.224, -12.515], [-4.416, -4.121, -12.449], [-9.198, 0.065, -12.45], [-7.125, 3.122, -12.42], [-6.487, -7.153, -12.421], [-6.809, -2.022, -12.355], [-9.473, -2.522, -11.499], [-4.149, -1.549, -11.493], [-3.74, -6.756, -11.488], [-2.028, -2.869, -11.455], [-7.843, 5.409, -10.073], [-5.892, -9.553, -10.051], [-5.933, 1.566, -9.928], [-6.029, -4.019, -9.913], [-7.772, -5.733, -9.918], [-7.668, -0.152, -9.902], [-3.938, 0.082, -9.787], [-9.768, -4.251, -9.743], [-4.018, -5.4, -9.581], [-1.856, -4.341, -9.509], [-5.906, -8.398, -7.919], [-7.801, 4.234, -7.917], [-5.883, 2.779, -7.88], [-5.892, -2.796, -7.857], [-9.783, -2.766, -7.847], [-3.933, -1.391, -7.859], [-7.832, -6.958, -7.859], [-7.811, -1.386, -7.843], [-1.903, -2.701, -7.784], [-3.968, -6.996, -7.797], [-3.932, 0.002, -5.89], [-7.827, -5.56, -5.899], [0.006, 0.008, -5.903], [-3.921, -5.552, -5.875], [-7.839, -0.0, -5.885], [-5.873, -4.16, -5.882], [-5.891, 1.405, -5.898], [-1.952, -4.153, -5.865], [-1.962, 1.376, -5.9], [-9.788, -4.162, -5.881], [-5.881, -8.317, -3.921], [-5.881, -2.772, -3.921], [-9.802, -2.772, -3.921], [-1.96, -2.772, -3.921], [-5.881, 2.772, -3.921], [-3.921, -1.386, -3.921], [-7.841, -6.931, -3.921], [-7.841, 4.158, -3.921], [-3.921, -6.931, -3.921], [-7.841, -1.386, -3.921], [-3.921, -5.545, -1.96], [-3.921, 0.0, -1.96], [-7.841, 0.0, -1.96], [-11.762, -5.545, -1.96], [-7.841, -5.545, -1.96], [-1.96, 1.386, -1.96], [-5.881, -4.158, -1.96], [-9.802, -4.158, -1.96], [-1.96, -4.158, -1.96], [-5.881, 1.386, -1.96], [-1.96, -2.772, 0.0], [-5.881, -8.317, 0.0], [-5.881, 2.772, 0.0], [-9.802, -2.772, 0.0], [-5.881, -2.772, 0.0], [-3.921, -6.931, 0.0], [-3.921, -1.386, 0.0], [-7.841, -1.386, 0.0], [-7.841, 4.158, 0.0], [-7.841, -6.931, 0.0], [-11.762, -5.545, 1.96], [-3.921, -5.545, 1.96], [-7.841, -5.545, 1.96], [-7.841, 0.0, 1.96], [-3.921, 0.0, 1.96], [-1.96, -4.158, 1.96], [-1.96, 1.386, 1.96], [-5.881, 1.386, 1.96], [-9.802, -4.158, 1.96], [-5.881, -4.158, 1.96], [-9.802, -2.772, 3.921], [-1.96, -2.772, 3.921], [-5.881, -2.772, 3.921], [-5.881, 2.772, 3.921], [-5.881, -8.317, 3.921], [-7.841, 4.158, 3.921], [-3.921, -6.931, 3.921], [-7.841, -6.931, 3.921], [-7.841, -1.386, 3.921], [-3.921, -1.386, 3.921], [-7.851, -0.011, 5.877], [-0.013, 0.002, 5.888], [-3.928, -0.003, 5.886], [-7.839, -5.537, 5.898], [-3.911, -5.564, 5.898], [-9.805, -4.167, 5.902], [-1.962, -4.16, 5.881], [-5.871, -4.162, 5.88], [-5.881, 1.387, 5.868], [-1.976, 1.397, 5.891], [-7.896, -1.449, 7.804], [-5.835, 2.838, 7.787], [-3.921, -6.965, 7.856], [-3.91, -1.377, 7.852], [-7.864, 4.148, 7.85], [-5.874, -2.77, 7.847], [-1.988, -2.788, 7.85], [-5.889, -8.319, 7.868], [-7.81, -6.867, 7.901], [-9.832, -2.858, 7.926], [-7.934, 0.164, 9.577], [-5.787, 1.27, 9.579], [-5.867, -4.271, 9.728], [-0.036, 0.051, 9.792], [-3.772, -0.14, 9.913], [-2.124, -4.019, 9.893], [-3.858, -5.738, 9.913], [-5.941, -9.533, 9.912], [-9.822, -4.037, 10.042], [-7.852, -5.712, 10.059], [-7.729, -1.247, 11.453], [-5.602, -2.552, 11.485], [-8.084, 3.94, 11.494], [-6.053, 2.642, 11.538], [-2.942, -2.045, 12.337], [-7.207, -8.025, 12.404], [-2.63, -7.197, 12.414], [-5.349, 0.028, 12.429], [-8.417, 1.375, 12.442], [-9.711, -5.976, 12.506], [-5.126, -5.229, 12.526], [-4.694, -10.0, 12.538], [-7.914, -3.67, 12.56], [-8.343, 4.139, 13.598], [-5.392, -2.732, 13.599], [-5.784, 2.33, 13.617], [-7.952, -0.908, 13.65], [-3.123, 0.458, 13.687], [-2.78, -4.601, 13.693], [-4.911, -7.616, 13.743], [-10.171, -3.884, 13.838], [-7.483, -5.796, 13.842], [-1.857, -0.5, 14.428], [-4.042, -3.637, 14.432], [-4.439, 1.374, 14.457], [-9.305, 0.029, 14.47], [-7.085, 3.197, 14.466], [-6.664, -1.793, 14.469], [-6.209, -6.699, 14.606], [-3.617, -8.538, 14.606], [-8.83, -4.842, 14.691], [-4.251, -1.141, 15.424], [-1.654, -2.995, 15.428], [-6.87, 0.706, 15.434], [-6.005, -9.152, 15.514], [-8.62, -7.31, 15.515], [-3.82, -6.078, 15.517], [-9.046, -2.374, 15.524], [-11.241, -5.463, 15.524], [-6.418, -4.221, 15.53], [-4.029, -3.596, 16.523], [-1.87, -0.542, 16.518], [-3.607, -8.536, 16.552], [-9.258, 0.084, 16.51], [-7.103, 3.158, 16.488], [-8.831, -4.844, 16.547], [-6.639, -1.753, 16.491], [-4.483, 1.322, 16.507], [-6.215, -6.694, 16.551], [-2.722, -4.52, 17.408], [-0.574, -1.468, 17.408], [-10.144, -3.915, 17.46], [-7.948, -0.822, 17.408], [-5.797, 2.231, 17.405], [-7.522, -5.77, 17.458], [-5.329, -2.669, 17.41], [-3.182, 0.38, 17.402], [-4.913, -7.614, 17.458], [-8.18, 1.628, 18.408], [-9.932, -6.393, 18.406], [-7.732, -3.288, 18.408], [-5.565, -0.22, 18.402], [-7.318, -8.24, 18.412], [-5.12, -5.138, 18.409], [-2.952, -2.068, 18.417], [-4.707, -10.09, 18.412], [-2.506, -6.985, 18.415], [-2.719, -4.519, 19.42], [-0.568, -1.467, 19.417], [-10.134, -3.919, 19.366], [-7.942, -0.82, 19.416], [-5.795, 2.23, 19.42], [-7.524, -5.766, 19.368], [-5.335, -2.669, 19.422], [-3.187, 0.38, 19.418], [-4.915, -7.61, 19.367], [-9.254, 0.098, 20.335], [-7.097, 3.171, 20.312], [-8.828, -4.842, 20.274], [-6.646, -1.746, 20.307], [-4.487, 1.308, 20.306], [-6.222, -6.686, 20.277], [-4.033, -3.611, 20.319], [-1.878, -0.535, 20.335], [-3.606, -8.536, 20.279]]}, "structure_relaxed_in_r2scan": {"lattice_angstrom": [[-7.841, 5.545, 0.0], [-3.921, -11.089, 0.0], [1.242, 1.811, 36.822]], "species": ["Y", "Y", "Y", "Y", "Y", "Y", "Y", "Y", "Y", "B", "B", "B", "B", "B", "B", "B", "B", "B", "B", "B", "B", "B", "B", "B", "B", "B", "B", "Y", "Y", "Y", "Y", "Y", "Y", "Y", "Y", "Y", "Si", "Si", "Ge", "Ge", "Si", "Ge", "Ge", "Ge", "Si", "Si", "Si", "Ge", "Si", "Ge", "Si", "Ge", "Si", "Si", "Si", "Ge", "Ge", "Ge", "Si", "Ge", "Si", "Si", "Si", "Si", "Si", "Ge", "Ge", "Ge", "Ge", "Ge", "Si", "Si", "Si", "Si", "Si", "Ge", "Ge", "Ge", "Ge", "Ge", "Si", "Si", "Si", "Si", "Si", "Ge", "Ge", "Ge", "Ge", "Ge", "Si", "Si", "Si", "Si", "Si", "Ge", "Ge", "Ge", "Ge", "Ge", "Si", "Si", "Si", "Si", "Si", "Ge", "Ge", "Ge", "Ge", "Ge", "Si", "Si", "Si", "Si", "Si", "Ge", "Ge", "Ge", "Ge", "Ge", "Si", "Si", "Si", "Si", "Si", "Ge", "Ge", "Ge", "Ge", "Ge", "Ge", "Si", "Ge", "Ge", "Ge", "Si", "Si", "Si", "Ge", "Si", "Si", "Ge", "Ge", "Si", "Si", "Ge", "Si", "Ge", "Ge", "Si", "Ge", "Si", "Si", "Si", "Y", "Y", "Y", "Y", "Y", "Y", "Y", "Y", "Y", "B", "B", "B", "B", "B", "B", "B", "B", "B", "B", "B", "B", "B", "B", "B", "B", "B", "B", "Y", "Y", "Y", "Y", "Y", "Y", "Y", "Y", "Y", "B", "B", "B", "B", "B", "B", "B", "B", "B", "B", "B", "B", "B", "B", "B", "B", "B", "B", "Y", "Y", "Y", "Y", "Y", "Y", "Y", "Y", "Y", "B", "B", "B", "B", "B", "B", "B", "B", "B", "B", "B", "B", "B", "B", "B", "B", "B", "B"], "cartesian_positions_angstrom": [[-3.343, 0.115, -15.545], [-10.279, -4.175, -15.539], [-0.715, -1.735, -15.538], [-7.672, -6.03, -15.531], [-5.06, -7.875, -15.534], [-5.945, 1.967, -15.532], [-2.89, -4.803, -15.49], [-8.11, -1.1, -15.449], [-5.51, -2.959, -15.451], [-4.851, -10.352, -14.732], [-10.065, -6.661, -14.661], [-7.471, -8.488, -14.659], [-2.678, -7.285, -14.488], [-3.1, -2.311, -14.486], [-5.296, -5.457, -14.509], [-8.321, 1.398, -14.501], [-7.903, -3.578, -14.473], [-5.715, -0.478, -14.468], [-11.344, -5.75, -13.866], [-6.195, -9.404, -13.862], [-8.774, -7.579, -13.77], [-6.636, -4.562, -13.698], [-6.985, 0.492, -13.69], [-3.964, -6.399, -13.67], [-1.82, -3.204, -13.664], [-9.247, -2.672, -13.607], [-4.38, -1.384, -13.608], [-1.832, -0.456, -12.586], [-8.97, -5.193, -12.543], [-4.638, 1.137, -12.537], [-3.982, -9.216, -12.522], [-4.44, -4.126, -12.441], [-9.187, 0.064, -12.443], [-7.126, 3.104, -12.452], [-6.511, -7.162, -12.44], [-6.818, -2.029, -12.384], [-9.503, -2.528, -11.478], [-4.136, -1.543, -11.469], [-3.729, -6.747, -11.47], [-2.059, -2.876, -11.435], [-7.855, 5.414, -10.054], [-5.887, -9.551, -10.044], [-5.95, 1.564, -9.91], [-6.01, -3.989, -9.884], [-7.734, -5.699, -9.907], [-7.672, -0.154, -9.885], [-3.958, 0.093, -9.748], [-9.754, -4.253, -9.734], [-4.016, -5.388, -9.557], [-1.848, -4.347, -9.505], [-5.91, -8.388, -7.902], [-7.796, 4.226, -7.909], [-5.871, 2.782, -7.86], [-5.877, -2.781, -7.826], [-9.784, -2.77, -7.833], [-3.924, -1.385, -7.835], [-7.832, -6.944, -7.859], [-7.819, -1.388, -7.831], [-1.903, -2.703, -7.779], [-3.965, -6.997, -7.788], [-3.922, 0.008, -5.877], [-7.827, -5.558, -5.894], [0.006, 0.007, -5.897], [-3.92, -5.55, -5.868], [-7.837, 0.003, -5.88], [-5.874, -4.165, -5.873], [-5.887, 1.401, -5.892], [-1.953, -4.155, -5.865], [-1.959, 1.38, -5.893], [-9.792, -4.166, -5.877], [-5.881, -8.317, -3.921], [-5.881, -2.772, -3.921], [-9.802, -2.772, -3.921], [-1.96, -2.772, -3.921], [-5.881, 2.772, -3.921], [-3.921, -1.386, -3.921], [-7.841, -6.931, -3.921], [-7.841, 4.158, -3.921], [-3.921, -6.931, -3.921], [-7.841, -1.386, -3.921], [-3.921, -5.545, -1.96], [-3.921, 0.0, -1.96], [-7.841, 0.0, -1.96], [-11.762, -5.545, -1.96], [-7.841, -5.545, -1.96], [-1.96, 1.386, -1.96], [-5.881, -4.158, -1.96], [-9.802, -4.158, -1.96], [-1.96, -4.158, -1.96], [-5.881, 1.386, -1.96], [-1.96, -2.772, 0.0], [-5.881, -8.317, 0.0], [-5.881, 2.772, 0.0], [-9.802, -2.772, 0.0], [-5.881, -2.772, 0.0], [-3.921, -6.931, 0.0], [-3.921, -1.386, 0.0], [-7.841, -1.386, 0.0], [-7.841, 4.158, 0.0], [-7.841, -6.931, 0.0], [-11.762, -5.545, 1.96], [-3.921, -5.545, 1.96], [-7.841, -5.545, 1.96], [-7.841, 0.0, 1.96], [-3.921, 0.0, 1.96], [-1.96, -4.158, 1.96], [-1.96, 1.386, 1.96], [-5.881, 1.386, 1.96], [-9.802, -4.158, 1.96], [-5.881, -4.158, 1.96], [-9.802, -2.772, 3.921], [-1.96, -2.772, 3.921], [-5.881, -2.772, 3.921], [-5.881, 2.772, 3.921], [-5.881, -8.317, 3.921], [-7.841, 4.158, 3.921], [-3.921, -6.931, 3.921], [-7.841, -6.931, 3.921], [-7.841, -1.386, 3.921], [-3.921, -1.386, 3.921], [-7.846, -0.005, 5.868], [-0.002, 0.007, 5.878], [-3.923, 0.001, 5.88], [-7.837, -5.539, 5.893], [-3.909, -5.563, 5.895], [-9.8, -4.163, 5.897], [-1.96, -4.165, 5.874], [-5.873, -4.168, 5.874], [-5.879, 1.388, 5.871], [-1.97, 1.394, 5.888], [-7.884, -1.444, 7.795], [-5.829, 2.84, 7.788], [-3.919, -6.953, 7.859], [-3.914, -1.383, 7.836], [-7.852, 4.155, 7.834], [-5.871, -2.774, 7.829], [-1.971, -2.778, 7.825], [-5.876, -8.318, 7.856], [-7.8, -6.871, 7.895], [-9.829, -2.842, 7.911], [-7.92, 0.183, 9.555], [-5.759, 1.263, 9.577], [-5.847, -4.276, 9.719], [-0.04, 0.065, 9.76], [-3.766, -0.151, 9.893], [-2.106, -3.999, 9.872], [-3.83, -5.714, 9.909], [-5.951, -9.541, 9.902], [-9.798, -4.035, 10.041], [-7.851, -5.706, 10.044], [-7.716, -1.234, 11.432], [-5.626, -2.56, 11.464], [-8.072, 3.953, 11.474], [-6.08, 2.631, 11.526], [-2.948, -2.051, 12.374], [-7.192, -8.023, 12.425], [-2.653, -7.199, 12.438], [-5.338, 0.025, 12.428], [-8.44, 1.376, 12.438], [-9.697, -5.978, 12.512], [-5.123, -5.234, 12.528], [-4.709, -9.997, 12.539], [-7.934, -3.647, 12.58], [-8.362, 4.122, 13.6], [-5.385, -2.709, 13.599], [-5.8, 2.311, 13.627], [-7.947, -0.892, 13.657], [-3.133, 0.458, 13.682], [-2.787, -4.599, 13.688], [-4.919, -7.615, 13.76], [-10.182, -3.895, 13.855], [-7.487, -5.781, 13.856], [-1.862, -0.516, 14.461], [-4.048, -3.616, 14.462], [-4.468, 1.362, 14.488], [-9.285, 0.049, 14.499], [-7.09, 3.191, 14.474], [-6.666, -1.785, 14.479], [-6.212, -6.698, 14.648], [-3.62, -8.527, 14.653], [-8.832, -4.837, 14.725], [-4.256, -1.136, 15.44], [-1.655, -2.997, 15.441], [-6.873, 0.709, 15.478], [-6.016, -9.159, 15.52], [-8.626, -7.315, 15.522], [-3.822, -6.068, 15.524], [-9.05, -2.364, 15.528], [-11.246, -5.468, 15.529], [-6.42, -4.212, 15.538], [-4.039, -3.584, 16.511], [-1.868, -0.549, 16.5], [-3.615, -8.532, 16.536], [-9.251, 0.089, 16.499], [-7.109, 3.16, 16.502], [-8.838, -4.843, 16.545], [-6.643, -1.751, 16.504], [-4.502, 1.32, 16.504], [-6.216, -6.692, 16.533], [-2.725, -4.522, 17.408], [-0.574, -1.464, 17.414], [-10.143, -3.919, 17.453], [-7.952, -0.822, 17.419], [-5.798, 2.237, 17.426], [-7.524, -5.759, 17.453], [-5.338, -2.672, 17.426], [-3.18, 0.383, 17.407], [-4.915, -7.613, 17.457], [-8.181, 1.628, 18.407], [-9.932, -6.384, 18.406], [-7.741, -3.296, 18.409], [-5.571, -0.221, 18.403], [-7.313, -8.232, 18.406], [-5.13, -5.144, 18.408], [-2.951, -2.066, 18.411], [-4.701, -10.081, 18.404], [-2.511, -6.992, 18.409], [-2.725, -4.524, 19.386], [-0.57, -1.464, 19.395], [-10.14, -3.913, 19.361], [-7.948, -0.822, 19.399], [-5.797, 2.237, 19.406], [-7.528, -5.765, 19.358], [-5.342, -2.668, 19.406], [-3.184, 0.386, 19.387], [-4.919, -7.618, 19.361], [-9.254, 0.097, 20.312], [-7.112, 3.169, 20.314], [-8.83, -4.847, 20.278], [-6.656, -1.738, 20.313], [-4.484, 1.297, 20.303], [-6.229, -6.687, 20.282], [-4.022, -3.607, 20.31], [-1.88, -0.535, 20.31], [-3.604, -8.535, 20.269]]}}, {"contact_face": "(0001)", "contact_strains_percent": [-1.0, -3.0], "area_angstrom2": 108.7, "formula": "B72Ge66Si65Y47", "electron_barrier_eV": 0.85, "hole_barrier_eV": 0.18, "interface_energy_J_per_m2": 0.83, "k_mesh": [4, 2, 1], "largest_force_eV_per_angstrom": 0.108, "relaxation_settled": true, "thickest_mixed_layer_angstrom": 0.6, "contact_atoms": 119, "contact_atoms_over_3.6_angstrom_from_the_semiconductors": 89, "structure_from_the_learned_potential": {"lattice_angstrom": [[-7.841, 5.545, 0.0], [-3.921, -11.089, 0.0], [2.781, -1.934, 40.139]], "species": ["B", "B", "B", "B", "B", "B", "B", "B", "B", "B", "B", "B", "B", "B", "B", "B", "B", "B", "B", "B", "B", "B", "B", "B", "Y", "Y", "Y", "Y", "Y", "Y", "Y", "Y", "Y", "Y", "Y", "Y", "Si", "Si", "Ge", "Ge", "Si", "Si", "Ge", "Ge", "Si", "Ge", "Ge", "Si", "Ge", "Si", "Ge", "Si", "Ge", "Si", "Ge", "Si", "Si", "Si", "Si", "Ge", "Ge", "Si", "Ge", "Ge", "Si", "Ge", "Si", "Si", "Si", "Si", "Si", "Ge", "Ge", "Ge", "Ge", "Ge", "Si", "Si", "Si", "Si", "Si", "Ge", "Ge", "Ge", "Ge", "Ge", "Si", "Si", "Si", "Si", "Si", "Ge", "Ge", "Ge", "Ge", "Ge", "Si", "Si", "Si", "Si", "Si", "Ge", "Ge", "Ge", "Ge", "Ge", "Si", "Si", "Si", "Si", "Si", "Ge", "Ge", "Ge", "Ge", "Ge", "Si", "Si", "Si", "Si", "Si", "Ge", "Ge", "Ge", "Ge", "Ge", "Si", "Si", "Si", "Si", "Si", "Ge", "Ge", "Ge", "Ge", "Ge", "Ge", "Ge", "Si", "Ge", "Ge", "Si", "Si", "Ge", "Si", "Si", "Ge", "Si", "Si", "Ge", "Si", "Ge", "Ge", "Si", "Si", "Ge", "Si", "Ge", "Ge", "Ge", "Ge", "Ge", "Si", "Si", "Si", "Si", "Y", "Y", "Y", "Y", "Y", "Y", "Y", "Y", "Y", "Y", "Y", "Ge", "B", "B", "B", "B", "B", "B", "B", "B", "B", "B", "B", "B", "B", "B", "B", "B", "B", "B", "B", "B", "B", "B", "B", "B", "Y", "Y", "Y", "Y", "Y", "Y", "Y", "Y", "Y", "Y", "Y", "Y", "B", "B", "B", "B", "B", "B", "B", "B", "B", "B", "B", "B", "B", "B", "B", "B", "B", "B", "B", "B", "B", "B", "B", "B", "Y", "Y", "Y", "Y", "Y", "Y", "Y", "Y", "Y", "Y", "Y", "Y"], "cartesian_positions_angstrom": [[-4.93, -6.341, -16.179], [-6.463, -2.962, -16.179], [-8.77, 2.141, -16.178], [-4.653, -3.12, -16.176], [-7.239, -1.238, -16.175], [-3.869, -4.804, -16.177], [-9.044, -1.083, -16.176], [-1.988, -4.944, -16.175], [-6.813, -6.176, -16.163], [-10.166, -2.656, -16.162], [-6.887, 1.977, -16.162], [-3.529, -1.543, -16.156], [-4.158, -8.026, -16.15], [-6.138, 0.308, -16.15], [-7.564, -4.508, -16.152], [-1.701, -1.716, -16.148], [-5.808, 3.52, -16.144], [-7.895, -7.719, -16.141], [-9.428, -4.325, -16.144], [-10.524, -5.868, -16.14], [-4.27, 0.127, -16.141], [-3.179, 1.668, -16.137], [-5.265, -9.577, -16.128], [-0.594, -0.166, -16.128], [-2.994, -6.498, -14.352], [-2.861, -3.258, -14.35], [-5.437, -1.408, -14.33], [-6.018, -7.808, -14.315], [-8.252, -2.794, -14.308], [-7.687, 3.61, -14.304], [-8.739, -6.0, -14.277], [-4.967, 1.798, -14.265], [-5.714, -4.731, -14.256], [-7.988, 0.541, -14.259], [-3.46, -9.705, -14.187], [-2.387, -0.026, -14.174], [-9.822, -2.866, -11.888], [-5.867, -2.872, -11.874], [-3.918, -1.248, -11.872], [-7.842, -1.292, -11.864], [-6.05, 2.936, -11.856], [-1.684, -2.611, -11.852], [-7.63, -7.052, -11.841], [-4.177, -7.037, -11.835], [-5.906, -8.801, -11.713], [-7.789, 4.682, -11.723], [-1.944, -4.121, -9.918], [-3.923, -5.582, -9.911], [-5.894, 1.454, -9.893], [-7.817, -5.615, -9.893], [-5.877, -4.187, -9.858], [-7.83, 0.021, -9.876], [-9.739, -4.12, -9.808], [-3.969, -0.035, -9.809], [-1.996, 1.298, -9.607], [-11.713, -5.454, -9.616], [-1.976, -2.797, -7.888], [-5.9, -2.804, -7.873], [-5.863, 2.747, -7.859], [-3.894, -6.906, -7.882], [-7.813, -1.346, -7.873], [-9.757, -2.739, -7.854], [-7.853, -6.905, -7.855], [-3.952, -1.419, -7.851], [-5.888, -8.269, -7.792], [-7.827, 4.108, -7.794], [-3.917, -0.015, -5.892], [-7.852, -5.539, -5.883], [0.003, 0.0, -5.873], [-3.917, -5.546, -5.895], [-7.832, 0.007, -5.888], [-5.886, -4.163, -5.889], [-5.865, 1.382, -5.883], [-1.959, -4.155, -5.896], [-1.958, 1.387, -5.869], [-9.799, -4.142, -5.892], [-5.881, -8.317, -3.921], [-5.881, -2.772, -3.921], [-9.802, -2.772, -3.921], [-1.96, -2.772, -3.921], [-5.881, 2.772, -3.921], [-3.921, -1.386, -3.921], [-7.841, -6.931, -3.921], [-7.841, 4.158, -3.921], [-3.921, -6.931, -3.921], [-7.841, -1.386, -3.921], [-3.921, -5.545, -1.96], [-3.921, 0.0, -1.96], [-7.841, 0.0, -1.96], [-11.762, -5.545, -1.96], [-7.841, -5.545, -1.96], [-1.96, 1.386, -1.96], [-5.881, -4.158, -1.96], [-9.802, -4.158, -1.96], [-1.96, -4.158, -1.96], [-5.881, 1.386, -1.96], [-1.96, -2.772, 0.0], [-5.881, -8.317, 0.0], [-5.881, 2.772, 0.0], [-9.802, -2.772, 0.0], [-5.881, -2.772, 0.0], [-3.921, -6.931, 0.0], [-3.921, -1.386, 0.0], [-7.841, -1.386, 0.0], [-7.841, 4.158, 0.0], [-7.841, -6.931, 0.0], [-11.762, -5.545, 1.96], [-3.921, -5.545, 1.96], [-7.841, -5.545, 1.96], [-7.841, 0.0, 1.96], [-3.921, 0.0, 1.96], [-1.96, -4.158, 1.96], [-1.96, 1.386, 1.96], [-5.881, 1.386, 1.96], [-9.802, -4.158, 1.96], [-5.881, -4.158, 1.96], [-9.802, -2.772, 3.921], [-1.96, -2.772, 3.921], [-5.881, -2.772, 3.921], [-5.881, 2.772, 3.921], [-5.881, -8.317, 3.921], [-7.841, 4.158, 3.921], [-3.921, -6.931, 3.921], [-7.841, -6.931, 3.921], [-7.841, -1.386, 3.921], [-3.921, -1.386, 3.921], [-7.842, 0.002, 5.892], [-0.004, -0.002, 5.875], [-3.919, -0.011, 5.88], [-7.855, -5.539, 5.881], [-3.918, -5.546, 5.901], [-9.805, -4.145, 5.895], [-1.964, -4.152, 5.91], [-5.89, -4.164, 5.889], [-5.874, 1.375, 5.878], [-1.959, 1.388, 5.867], [-7.839, 4.102, 7.796], [-3.965, -1.422, 7.822], [-5.88, -8.269, 7.79], [-7.854, -6.916, 7.846], [-7.833, -1.352, 7.879], [-5.874, 2.752, 7.841], [-9.772, -2.758, 7.867], [-3.893, -6.903, 7.894], [-5.912, -2.806, 7.87], [-1.992, -2.8, 7.916], [-1.986, 1.28, 9.588], [-11.722, -5.499, 9.646], [-3.988, -0.01, 9.743], [-9.746, -4.155, 9.822], [-7.856, 0.042, 9.867], [-5.888, -4.19, 9.854], [-5.91, 1.462, 9.867], [-7.812, -5.636, 9.885], [-3.939, -5.595, 9.94], [-1.979, -4.11, 9.976], [-5.9, -8.854, 11.707], [-7.8, 4.61, 11.754], [-3.951, -1.201, 11.786], [-7.591, -7.089, 11.819], [-7.87, -1.277, 11.845], [-4.149, -7.087, 11.852], [-5.923, -2.845, 11.853], [-6.016, 2.886, 11.868], [-9.797, -2.876, 11.887], [-1.821, -2.589, 11.944], [-2.263, -0.219, 14.15], [-11.155, -4.248, 14.195], [-4.827, 1.702, 14.23], [-5.434, -4.734, 14.25], [-8.093, -2.86, 14.266], [-7.893, 0.483, 14.288], [-8.573, -6.084, 14.298], [-2.837, -6.467, 14.325], [-7.603, 3.504, 14.315], [-5.866, -7.885, 14.311], [-5.162, -1.579, 14.346], [-2.603, -3.364, 14.604], [-4.098, 0.019, 16.106], [-5.977, 0.198, 16.112], [-5.121, -9.671, 16.102], [-3.02, 1.57, 16.107], [-0.45, -0.266, 16.116], [-3.99, -8.098, 16.118], [-9.266, -4.394, 16.114], [-7.742, -7.814, 16.114], [-7.387, -4.583, 16.125], [-10.373, -5.963, 16.121], [-10.01, -2.721, 16.129], [-8.888, -1.153, 16.142], [-5.66, 3.431, 16.126], [-7.055, -1.318, 16.14], [-6.642, -6.241, 16.133], [-6.738, 1.883, 16.142], [-6.278, -3.055, 16.152], [-4.757, -6.405, 16.156], [-3.353, -1.652, 16.246], [-1.526, -1.801, 16.248], [-8.598, 2.048, 16.272], [-4.468, -3.224, 16.288], [-1.832, -5.043, 16.291], [-3.704, -4.899, 16.302], [-7.493, 3.598, 18.132], [-2.276, -0.091, 18.128], [-2.603, -3.342, 18.188], [-2.927, -6.596, 18.146], [-11.102, -4.268, 18.103], [-4.888, 1.737, 18.103], [-5.22, -1.486, 18.134], [-5.564, -4.739, 18.152], [-5.872, -7.964, 18.102], [-7.811, 0.348, 18.146], [-8.155, -2.876, 18.111], [-8.491, -6.114, 18.104], [-6.736, 1.892, 20.078], [-1.508, -1.802, 20.084], [-1.839, -5.048, 20.087], [-10.007, -2.739, 20.072], [-10.333, -5.963, 20.07], [-4.125, 0.045, 20.076], [-4.459, -3.195, 20.086], [-4.785, -6.435, 20.078], [-5.105, -9.658, 20.071], [-7.067, -1.349, 20.082], [-7.401, -4.582, 20.07], [-7.723, -7.814, 20.065], [-5.644, 3.437, 20.07], [-0.418, -0.256, 20.073], [-8.581, 2.054, 20.086], [-8.911, -1.185, 20.08], [-9.242, -4.417, 20.066], [-3.034, 1.593, 20.07], [-3.359, -1.638, 20.085], [-3.689, -4.884, 20.086], [-4.018, -8.12, 20.074], [-5.968, 0.209, 20.079], [-6.3, -3.029, 20.078], [-6.633, -6.272, 20.073], [-7.498, 3.595, 22.032], [-2.268, -0.1, 22.03], [-2.599, -3.337, 22.027], [-2.934, -6.584, 22.019], [-11.094, -4.27, 22.03], [-4.888, 1.749, 22.031], [-5.209, -1.486, 22.019], [-5.546, -4.733, 22.022], [-5.876, -7.965, 22.028], [-7.828, 0.357, 22.024], [-8.153, -2.883, 22.019], [-8.484, -6.115, 22.027]]}, "structure_relaxed_in_r2scan": {"lattice_angstrom": [[-7.841, 5.545, 0.0], [-3.921, -11.089, 0.0], [2.781, -1.945, 40.129]], "species": ["B", "B", "B", "B", "B", "B", "B", "B", "B", "B", "B", "B", "B", "B", "B", "B", "B", "B", "B", "B", "B", "B", "B", "B", "Y", "Y", "Y", "Y", "Y", "Y", "Y", "Y", "Y", "Y", "Y", "Y", "Si", "Si", "Ge", "Ge", "Si", "Si", "Ge", "Ge", "Si", "Ge", "Ge", "Si", "Ge", "Si", "Ge", "Si", "Ge", "Si", "Ge", "Si", "Si", "Si", "Si", "Ge", "Ge", "Si", "Ge", "Ge", "Si", "Ge", "Si", "Si", "Si", "Si", "Si", "Ge", "Ge", "Ge", "Ge", "Ge", "Si", "Si", "Si", "Si", "Si", "Ge", "Ge", "Ge", "Ge", "Ge", "Si", "Si", "Si", "Si", "Si", "Ge", "Ge", "Ge", "Ge", "Ge", "Si", "Si", "Si", "Si", "Si", "Ge", "Ge", "Ge", "Ge", "Ge", "Si", "Si", "Si", "Si", "Si", "Ge", "Ge", "Ge", "Ge", "Ge", "Si", "Si", "Si", "Si", "Si", "Ge", "Ge", "Ge", "Ge", "Ge", "Si", "Si", "Si", "Si", "Si", "Ge", "Ge", "Ge", "Ge", "Ge", "Ge", "Ge", "Si", "Ge", "Ge", "Si", "Si", "Ge", "Si", "Si", "Ge", "Si", "Si", "Ge", "Si", "Ge", "Ge", "Si", "Si", "Ge", "Si", "Ge", "Ge", "Ge", "Ge", "Ge", "Si", "Si", "Si", "Si", "Y", "Y", "Y", "Y", "Y", "Y", "Y", "Y", "Y", "Y", "Y", "Ge", "B", "B", "B", "B", "B", "B", "B", "B", "B", "B", "B", "B", "B", "B", "B", "B", "B", "B", "B", "B", "B", "B", "B", "B", "Y", "Y", "Y", "Y", "Y", "Y", "Y", "Y", "Y", "Y", "Y", "Y", "B", "B", "B", "B", "B", "B", "B", "B", "B", "B", "B", "B", "B", "B", "B", "B", "B", "B", "B", "B", "B", "B", "B", "B", "Y", "Y", "Y", "Y", "Y", "Y", "Y", "Y", "Y", "Y", "Y", "Y"], "cartesian_positions_angstrom": [[-4.944, -6.339, -16.161], [-6.475, -2.948, -16.16], [-8.771, 2.15, -16.163], [-4.652, -3.109, -16.152], [-7.241, -1.243, -16.162], [-3.87, -4.793, -16.149], [-9.058, -1.082, -16.148], [-2.004, -4.942, -16.148], [-6.805, -6.172, -16.16], [-10.174, -2.65, -16.146], [-6.908, 1.984, -16.156], [-3.536, -1.541, -16.14], [-4.165, -8.029, -16.144], [-6.146, 0.307, -16.138], [-7.568, -4.497, -16.137], [-1.707, -1.706, -16.135], [-5.82, 3.529, -16.146], [-7.896, -7.719, -16.146], [-9.428, -4.323, -16.138], [-10.528, -5.864, -16.138], [-4.283, 0.133, -16.133], [-3.185, 1.673, -16.134], [-5.265, -9.577, -16.141], [-0.603, -0.158, -16.136], [-3.033, -6.489, -14.352], [-2.845, -3.248, -14.336], [-5.431, -1.395, -14.319], [-6.024, -7.825, -14.34], [-8.282, -2.796, -14.31], [-7.692, 3.63, -14.332], [-8.712, -6.023, -14.306], [-5.008, 1.835, -14.303], [-5.718, -4.715, -14.267], [-8.0, 0.531, -14.269], [-3.446, -9.714, -14.205], [-2.415, -0.005, -14.203], [-9.848, -2.801, -11.854], [-5.879, -2.864, -11.854], [-3.865, -1.345, -11.853], [-7.826, -1.302, -11.853], [-6.041, 2.938, -11.838], [-1.678, -2.666, -11.822], [-7.653, -7.055, -11.827], [-4.165, -6.996, -11.803], [-5.887, -8.768, -11.71], [-7.805, 4.648, -11.72], [-1.932, -4.139, -9.888], [-3.93, -5.562, -9.867], [-5.884, 1.438, -9.893], [-7.823, -5.599, -9.876], [-5.884, -4.175, -9.838], [-7.822, 0.009, -9.846], [-9.757, -4.116, -9.815], [-3.948, -0.043, -9.82], [-1.986, 1.303, -9.61], [-11.722, -5.461, -9.615], [-1.973, -2.791, -7.877], [-5.895, -2.796, -7.854], [-5.856, 2.742, -7.856], [-3.896, -6.913, -7.869], [-7.817, -1.358, -7.857], [-9.762, -2.746, -7.847], [-7.858, -6.903, -7.85], [-3.949, -1.411, -7.851], [-5.893, -8.268, -7.794], [-7.82, 4.106, -7.798], [-3.917, -0.012, -5.889], [-7.851, -5.538, -5.879], [0.005, -0.003, -5.874], [-3.914, -5.548, -5.889], [-7.831, 0.01, -5.884], [-5.885, -4.168, -5.884], [-5.866, 1.38, -5.881], [-1.961, -4.155, -5.893], [-1.959, 1.387, -5.872], [-9.801, -4.147, -5.889], [-5.881, -8.317, -3.921], [-5.881, -2.772, -3.921], [-9.802, -2.772, -3.921], [-1.96, -2.772, -3.921], [-5.881, 2.772, -3.921], [-3.921, -1.386, -3.921], [-7.841, -6.931, -3.921], [-7.841, 4.158, -3.921], [-3.921, -6.931, -3.921], [-7.841, -1.386, -3.921], [-3.921, -5.545, -1.96], [-3.921, 0.0, -1.96], [-7.841, 0.0, -1.96], [-11.762, -5.545, -1.96], [-7.841, -5.545, -1.96], [-1.96, 1.386, -1.96], [-5.881, -4.158, -1.96], [-9.802, -4.158, -1.96], [-1.96, -4.158, -1.96], [-5.881, 1.386, -1.96], [-1.96, -2.772, 0.0], [-5.881, -8.317, 0.0], [-5.881, 2.772, 0.0], [-9.802, -2.772, 0.0], [-5.881, -2.772, 0.0], [-3.921, -6.931, 0.0], [-3.921, -1.386, 0.0], [-7.841, -1.386, 0.0], [-7.841, 4.158, 0.0], [-7.841, -6.931, 0.0], [-11.762, -5.545, 1.96], [-3.921, -5.545, 1.96], [-7.841, -5.545, 1.96], [-7.841, 0.0, 1.96], [-3.921, 0.0, 1.96], [-1.96, -4.158, 1.96], [-1.96, 1.386, 1.96], [-5.881, 1.386, 1.96], [-9.802, -4.158, 1.96], [-5.881, -4.158, 1.96], [-9.802, -2.772, 3.921], [-1.96, -2.772, 3.921], [-5.881, -2.772, 3.921], [-5.881, 2.772, 3.921], [-5.881, -8.317, 3.921], [-7.841, 4.158, 3.921], [-3.921, -6.931, 3.921], [-7.841, -6.931, 3.921], [-7.841, -1.386, 3.921], [-3.921, -1.386, 3.921], [-7.836, 0.008, 5.887], [0.001, -0.004, 5.879], [-3.916, -0.008, 5.877], [-7.851, -5.539, 5.878], [-3.913, -5.545, 5.895], [-9.803, -4.146, 5.894], [-1.962, -4.149, 5.91], [-5.888, -4.166, 5.884], [-5.87, 1.378, 5.878], [-1.957, 1.39, 5.872], [-7.827, 4.104, 7.805], [-3.957, -1.413, 7.826], [-5.879, -8.265, 7.795], [-7.852, -6.908, 7.845], [-7.825, -1.347, 7.869], [-5.862, 2.752, 7.844], [-9.76, -2.751, 7.862], [-3.888, -6.905, 7.882], [-5.902, -2.795, 7.855], [-1.984, -2.791, 7.915], [-1.974, 1.283, 9.592], [-11.71, -5.484, 9.64], [-3.968, -0.014, 9.755], [-9.744, -4.136, 9.828], [-7.841, 0.042, 9.856], [-5.878, -4.172, 9.842], [-5.893, 1.461, 9.875], [-7.804, -5.613, 9.872], [-3.931, -5.573, 9.905], [-1.956, -4.109, 9.975], [-5.878, -8.832, 11.704], [-7.772, 4.639, 11.763], [-3.916, -1.231, 11.8], [-7.597, -7.088, 11.806], [-7.829, -1.289, 11.838], [-4.139, -7.057, 11.824], [-5.907, -2.835, 11.836], [-6.003, 2.919, 11.851], [-9.811, -2.814, 11.868], [-1.775, -2.574, 11.943], [-2.253, -0.173, 14.144], [-11.136, -4.261, 14.202], [-4.852, 1.704, 14.223], [-5.456, -4.732, 14.232], [-8.113, -2.871, 14.278], [-7.901, 0.453, 14.291], [-8.55, -6.114, 14.309], [-2.863, -6.493, 14.317], [-7.598, 3.5, 14.328], [-5.86, -7.894, 14.326], [-5.185, -1.562, 14.334], [-2.67, -3.412, 14.706], [-4.108, 0.026, 16.121], [-5.982, 0.197, 16.077], [-5.124, -9.678, 16.095], [-3.021, 1.565, 16.094], [-0.448, -0.265, 16.13], [-3.988, -8.105, 16.117], [-9.259, -4.399, 16.115], [-7.739, -7.83, 16.122], [-7.39, -4.589, 16.103], [-10.372, -5.97, 16.103], [-10.013, -2.724, 16.116], [-8.901, -1.171, 16.157], [-5.661, 3.426, 16.103], [-7.063, -1.328, 16.11], [-6.634, -6.247, 16.129], [-6.737, 1.878, 16.149], [-6.293, -3.054, 16.153], [-4.766, -6.41, 16.157], [-3.358, -1.638, 16.232], [-1.52, -1.785, 16.248], [-8.589, 2.051, 16.254], [-4.482, -3.225, 16.288], [-1.839, -5.056, 16.28], [-3.715, -4.908, 16.314], [-7.502, 3.587, 18.124], [-2.284, -0.107, 18.125], [-2.61, -3.351, 18.164], [-2.93, -6.596, 18.14], [-11.104, -4.273, 18.113], [-4.885, 1.731, 18.11], [-5.223, -1.489, 18.125], [-5.566, -4.739, 18.147], [-5.874, -7.977, 18.113], [-7.82, 0.348, 18.135], [-8.163, -2.886, 18.122], [-8.494, -6.118, 18.098], [-6.743, 1.89, 20.076], [-1.516, -1.807, 20.072], [-1.845, -5.052, 20.075], [-10.013, -2.742, 20.069], [-10.342, -5.974, 20.05], [-4.13, 0.041, 20.079], [-4.466, -3.197, 20.075], [-4.793, -6.438, 20.077], [-5.116, -9.67, 20.054], [-7.075, -1.353, 20.072], [-7.407, -4.588, 20.064], [-7.73, -7.818, 20.048], [-5.654, 3.435, 20.058], [-0.424, -0.263, 20.079], [-8.586, 2.052, 20.073], [-8.916, -1.19, 20.073], [-9.246, -4.423, 20.052], [-3.038, 1.584, 20.063], [-3.365, -1.639, 20.078], [-3.694, -4.886, 20.085], [-4.021, -8.122, 20.057], [-5.973, 0.208, 20.059], [-6.307, -3.032, 20.08], [-6.636, -6.273, 20.053], [-7.509, 3.584, 22.013], [-2.274, -0.112, 22.018], [-2.601, -3.344, 22.009], [-2.936, -6.589, 22.001], [-11.099, -4.283, 22.004], [-4.893, 1.745, 22.004], [-5.217, -1.494, 22.004], [-5.549, -4.737, 22.008], [-5.878, -7.968, 22.01], [-7.834, 0.351, 22.01], [-8.155, -2.888, 22.01], [-8.484, -6.121, 22.009]]}}, {"contact_face": "(10-11)", "contact_strains_percent": [2.9, -0.1], "area_angstrom2": 65.2, "formula": "B45Ge39Si36Y24", "electron_barrier_eV": 0.75, "hole_barrier_eV": 0.29, "interface_energy_J_per_m2": 0.99, "rough_electron_barriers_at_the_semiconductors_upper_and_lower_faces_from_the_field_in_its_middle_eV": [0.64, 0.85], "k_mesh": [4, 4, 1], "largest_force_eV_per_angstrom": 0.084, "relaxation_settled": true, "thickest_mixed_layer_angstrom": 0.0, "contact_atoms": 69, "contact_atoms_over_3.6_angstrom_from_the_semiconductors": 40, "structure_from_the_learned_potential": {"lattice_angstrom": [[3.921, 5.545, 0.0], [-7.841, 5.545, 0.0], [-5.112, 0.44, 38.155]], "species": ["B", "B", "B", "B", "Y", "Y", "Y", "Y", "B", "B", "B", "B", "B", "B", "B", "B", "Y", "B", "B", "B", "Y", "Y", "Y", "Si", "Si", "Ge", "Ge", "Ge", "Ge", "Si", "Ge", "Si", "Ge", "Si", "Si", "Si", "Ge", "Ge", "Si", "Ge", "Si", "Si", "Si", "Ge", "Ge", "Ge", "Si", "Si", "Si", "Ge", "Ge", "Ge", "Si", "Si", "Si", "Ge", "Ge", "Ge", "Si", "Si", "Si", "Ge", "Ge", "Ge", "Si", "Si", "Si", "Ge", "Ge", "Ge", "Si", "Si", "Si", "Ge", "Ge", "Ge", "Si", "Si", "Si", "Ge", "Ge", "Ge", "Ge", "Ge", "Si", "Si", "Si", "Ge", "Ge", "Si", "Si", "Ge", "Si", "Ge", "Ge", "Si", "Ge", "Ge", "Y", "Y", "Y", "Y", "B", "B", "B", "B", "B", "B", "B", "B", "B", "B", "Y", "Y", "Y", "Y", "B", "B", "B", "B", "B", "B", "B", "B", "Y", "Y", "Y", "Y", "B", "B", "B", "B", "B", "B", "B", "B", "Y", "Y", "Y", "Y", "B", "B", "B", "B"], "cartesian_positions_angstrom": [[-2.706, 4.521, -16.428], [-0.758, 7.293, -16.41], [0.236, 0.36, -16.371], [2.183, 3.131, -16.37], [-0.002, 4.711, -16.064], [-1.987, 1.914, -16.061], [-3.004, 8.856, -16.032], [-4.926, 6.082, -15.997], [-4.183, 3.428, -15.651], [-2.177, 6.269, -15.642], [0.761, 2.076, -15.623], [2.699, 4.862, -15.596], [-5.15, 4.003, -14.294], [-0.18, 2.74, -14.28], [1.763, 5.536, -14.191], [-3.022, 6.956, -14.185], [-2.349, 4.316, -13.819], [0.376, 4.46, -13.594], [-1.612, 1.709, -13.558], [-2.567, 8.559, -13.553], [-7.39, 5.716, -13.519], [-0.407, 7.095, -13.488], [-5.397, 8.533, -13.395], [-4.541, 5.806, -13.203], [-1.798, 2.484, -11.714], [-0.09, 4.172, -11.662], [-2.491, 8.906, -11.454], [-4.056, 4.182, -11.438], [-5.874, 7.099, -10.133], [-3.687, 10.904, -9.988], [2.075, 6.727, -9.752], [-0.057, 5.628, -9.8], [-2.056, 7.038, -9.779], [-3.989, 5.656, -9.606], [-5.901, 8.309, -7.998], [-1.931, 2.732, -7.865], [-3.915, 9.702, -7.891], [-0.014, 4.178, -7.866], [-1.961, 8.336, -7.781], [-3.9, 4.145, -7.766], [-3.929, 5.56, -5.85], [-7.83, 5.544, -5.915], [0.003, 5.535, -5.884], [-1.955, 6.917, -5.857], [-5.884, 6.972, -5.948], [1.97, 6.923, -5.88], [-1.96, 8.317, -3.921], [-5.881, 8.317, -3.921], [-1.96, 2.772, -3.921], [-3.921, 4.158, -3.921], [-3.921, 9.703, -3.921], [0.0, 4.158, -3.921], [-3.921, 5.545, -1.96], [0.0, 0.0, -1.96], [0.0, 5.545, -1.96], [-1.96, 6.931, -1.96], [-5.881, 6.931, -1.96], [1.96, 6.931, -1.96], [-1.96, 8.317, 0.0], [-5.881, 8.317, 0.0], [-1.96, 2.772, 0.0], [-3.921, 4.158, 0.0], [-3.921, 9.703, 0.0], [0.0, 4.158, 0.0], [-3.921, 5.545, 1.96], [-7.841, 5.545, 1.96], [0.0, 5.545, 1.96], [-1.96, 6.931, 1.96], [-5.881, 6.931, 1.96], [1.96, 6.931, 1.96], [-1.96, 8.317, 3.921], [1.96, 2.772, 3.921], [-1.96, 2.772, 3.921], [-3.921, 4.158, 3.921], [-3.921, 9.703, 3.921], [0.0, 4.158, 3.921], [-3.926, 5.516, 5.944], [-7.838, 5.546, 5.88], [-0.008, 5.551, 5.863], [-1.965, 6.924, 5.883], [-5.874, 6.929, 5.895], [1.952, 6.931, 5.864], [-3.921, 9.66, 7.799], [0.0, 4.148, 7.796], [-1.968, 2.784, 7.812], [-5.904, 8.295, 7.877], [-1.954, 8.278, 7.866], [-3.938, 4.175, 7.988], [2.025, 6.803, 9.674], [-7.691, 5.464, 9.784], [-0.009, 5.508, 9.766], [-1.928, 6.985, 9.904], [-3.974, 5.658, 9.978], [-5.899, 7.136, 9.985], [-2.869, 9.184, 11.198], [-1.96, 2.726, 11.555], [-0.006, 4.144, 11.748], [-5.074, 5.24, 12.288], [0.417, 1.24, 12.751], [-0.565, 8.044, 12.828], [2.52, 3.99, 12.841], [-2.384, 5.312, 12.858], [-3.313, 8.036, 12.899], [1.644, 6.633, 12.936], [0.281, 5.658, 13.41], [-4.628, 7.078, 13.465], [-2.856, 9.569, 13.572], [-1.949, 2.564, 13.625], [-5.64, 7.586, 14.831], [-0.713, 6.169, 14.858], [-3.665, 10.386, 14.881], [-2.703, 3.415, 14.91], [0.038, 3.571, 15.194], [-4.855, 4.952, 15.218], [-2.874, 7.699, 15.311], [2.017, 6.298, 15.346], [-7.059, 6.518, 15.612], [-2.166, 5.111, 15.625], [-5.12, 9.281, 15.639], [-0.217, 7.897, 15.665], [-0.13, 1.635, 17.154], [1.799, 4.364, 17.163], [-3.088, 5.756, 17.158], [-1.122, 8.548, 17.168], [-0.388, 5.932, 17.548], [-2.339, 3.165, 17.555], [-3.324, 10.102, 17.531], [-5.282, 7.322, 17.528], [0.364, 3.328, 17.926], [2.321, 6.104, 17.967], [-2.578, 7.488, 17.958], [-4.535, 4.714, 17.932], [-0.551, 3.977, 19.45], [1.409, 6.746, 19.465], [-3.493, 8.133, 19.435], [-5.452, 5.365, 19.43], [-0.779, 8.297, 19.85], [-2.737, 5.522, 19.851], [0.196, 1.371, 19.838], [2.154, 4.142, 19.838], [-0.038, 5.695, 20.247], [-2.005, 2.917, 20.249], [-2.987, 9.861, 20.214], [-4.945, 7.082, 20.216]]}, "structure_relaxed_in_r2scan": {"lattice_angstrom": [[3.921, 5.545, 0.0], [-7.841, 5.545, 0.0], [-5.115, 0.45, 38.109]], "species": ["B", "B", "B", "B", "Y", "Y", "Y", "Y", "B", "B", "B", "B", "B", "B", "B", "B", "Y", "B", "B", "B", "Y", "Y", "Y", "Si", "Si", "Ge", "Ge", "Ge", "Ge", "Si", "Ge", "Si", "Ge", "Si", "Si", "Si", "Ge", "Ge", "Si", "Ge", "Si", "Si", "Si", "Ge", "Ge", "Ge", "Si", "Si", "Si", "Ge", "Ge", "Ge", "Si", "Si", "Si", "Ge", "Ge", "Ge", "Si", "Si", "Si", "Ge", "Ge", "Ge", "Si", "Si", "Si", "Ge", "Ge", "Ge", "Si", "Si", "Si", "Ge", "Ge", "Ge", "Si", "Si", "Si", "Ge", "Ge", "Ge", "Ge", "Ge", "Si", "Si", "Si", "Ge", "Ge", "Si", "Si", "Ge", "Si", "Ge", "Ge", "Si", "Ge", "Ge", "Y", "Y", "Y", "Y", "B", "B", "B", "B", "B", "B", "B", "B", "B", "B", "Y", "Y", "Y", "Y", "B", "B", "B", "B", "B", "B", "B", "B", "Y", "Y", "Y", "Y", "B", "B", "B", "B", "B", "B", "B", "B", "Y", "Y", "Y", "Y", "B", "B", "B", "B"], "cartesian_positions_angstrom": [[-2.699, 4.531, -16.428], [-0.758, 7.304, -16.411], [0.238, 0.367, -16.372], [2.178, 3.131, -16.361], [-0.018, 4.729, -16.062], [-1.999, 1.933, -16.06], [-3.023, 8.872, -16.027], [-4.938, 6.095, -15.986], [-4.193, 3.431, -15.644], [-2.172, 6.289, -15.628], [0.764, 2.082, -15.613], [2.695, 4.87, -15.584], [-5.143, 4.02, -14.293], [-0.191, 2.75, -14.309], [1.752, 5.555, -14.226], [-3.029, 6.967, -14.198], [-2.34, 4.322, -13.808], [0.373, 4.478, -13.599], [-1.594, 1.707, -13.562], [-2.584, 8.579, -13.552], [-7.375, 5.702, -13.49], [-0.408, 7.092, -13.481], [-5.401, 8.531, -13.388], [-4.546, 5.815, -13.203], [-1.766, 2.471, -11.71], [-0.053, 4.136, -11.65], [-2.495, 8.898, -11.441], [-4.045, 4.17, -11.437], [-5.849, 7.094, -10.148], [-3.671, 10.924, -9.933], [2.047, 6.722, -9.752], [-0.073, 5.611, -9.801], [-2.063, 7.043, -9.756], [-3.976, 5.645, -9.609], [-5.901, 8.314, -7.995], [-1.94, 2.724, -7.855], [-3.912, 9.697, -7.861], [-0.026, 4.171, -7.86], [-1.962, 8.329, -7.76], [-3.906, 4.137, -7.769], [-3.927, 5.553, -5.851], [-7.839, 5.548, -5.897], [0.001, 5.531, -5.879], [-1.956, 6.911, -5.848], [-5.889, 6.966, -5.949], [1.962, 6.924, -5.874], [-1.96, 8.317, -3.921], [-5.881, 8.317, -3.921], [-1.96, 2.772, -3.921], [-3.921, 4.158, -3.921], [-3.921, 9.703, -3.921], [0.0, 4.158, -3.921], [-3.921, 5.545, -1.96], [0.0, 0.0, -1.96], [0.0, 5.545, -1.96], [-1.96, 6.931, -1.96], [-5.881, 6.931, -1.96], [1.96, 6.931, -1.96], [-1.96, 8.317, 0.0], [-5.881, 8.317, 0.0], [-1.96, 2.772, 0.0], [-3.921, 4.158, 0.0], [-3.921, 9.703, 0.0], [0.0, 4.158, 0.0], [-3.921, 5.545, 1.96], [-7.841, 5.545, 1.96], [0.0, 5.545, 1.96], [-1.96, 6.931, 1.96], [-5.881, 6.931, 1.96], [1.96, 6.931, 1.96], [-1.96, 8.317, 3.921], [1.96, 2.772, 3.921], [-1.96, 2.772, 3.921], [-3.921, 4.158, 3.921], [-3.921, 9.703, 3.921], [0.0, 4.158, 3.921], [-3.922, 5.512, 5.95], [-7.835, 5.544, 5.875], [-0.009, 5.538, 5.876], [-1.962, 6.918, 5.884], [-5.871, 6.926, 5.893], [1.951, 6.924, 5.868], [-3.916, 9.658, 7.802], [-0.012, 4.134, 7.812], [-1.972, 2.754, 7.826], [-5.907, 8.3, 7.86], [-1.95, 8.265, 7.873], [-3.932, 4.165, 8.006], [2.029, 6.769, 9.698], [-7.678, 5.463, 9.796], [0.04, 5.442, 9.821], [-1.896, 6.924, 9.901], [-3.992, 5.677, 9.976], [-5.896, 7.161, 9.982], [-2.826, 9.135, 11.142], [-2.022, 2.76, 11.509], [-0.062, 4.103, 11.837], [-5.086, 5.227, 12.289], [0.395, 1.285, 12.707], [-0.556, 8.062, 12.873], [2.548, 4.01, 12.715], [-2.394, 5.36, 12.839], [-3.318, 8.047, 12.87], [1.635, 6.613, 12.904], [0.257, 5.674, 13.385], [-4.655, 7.097, 13.432], [-2.828, 9.574, 13.557], [-1.938, 2.558, 13.609], [-5.62, 7.599, 14.823], [-0.722, 6.188, 14.834], [-3.644, 10.408, 14.856], [-2.697, 3.443, 14.897], [0.054, 3.598, 15.145], [-4.852, 4.972, 15.192], [-2.86, 7.706, 15.297], [2.046, 6.296, 15.31], [-7.052, 6.542, 15.585], [-2.17, 5.124, 15.594], [-5.126, 9.288, 15.596], [-0.218, 7.919, 15.637], [-0.124, 1.66, 17.126], [1.798, 4.371, 17.136], [-3.083, 5.772, 17.142], [-1.116, 8.558, 17.146], [-0.378, 5.942, 17.527], [-2.329, 3.172, 17.525], [-3.319, 10.116, 17.495], [-5.273, 7.337, 17.499], [0.36, 3.342, 17.89], [2.322, 6.118, 17.936], [-2.573, 7.5, 17.931], [-4.534, 4.727, 17.908], [-0.542, 3.992, 19.415], [1.401, 6.765, 19.442], [-3.499, 8.16, 19.403], [-5.456, 5.378, 19.392], [-0.786, 8.313, 19.831], [-2.743, 5.537, 19.825], [0.191, 1.388, 19.818], [2.152, 4.163, 19.809], [-0.041, 5.715, 20.208], [-2.018, 2.926, 20.217], [-2.989, 9.88, 20.17], [-4.952, 7.103, 20.182]]}}], "notes_on_the_results": {"notes": ["the search could add or remove atoms at the chemical potentials given, as if from a reservoir, and the interface energy includes what that gained; had the two crystals been their only source, with pure elements left over, the same cells would give 1.40 J/m², or less if those elements reacted in turn"]}, "run_times": ["structure search with the learned potential PET-MAD, 9 runs (144 to 250 atoms): 614 to 1,493 s each on 16 vCPUs (AMD EPYC, Intel Xeon).", "r²SCAN relaxation in our DFT code, 2 runs (250 atoms): 124 to 165 s each on 60 vCPUs (AMD EPYC, Intel Xeon).", "r²SCAN single point in our DFT code (250 atoms): 707 s on 60 vCPUs (AMD EPYC).", "r²SCAN relaxation in our DFT code, 2 runs (144 to 235 atoms): 163 to 265 s each on 16 vCPUs (AMD EPYC, Intel Xeon).", "r²SCAN single point in our DFT code, 2 runs (235 to 250 atoms): 120 to 231 s each on 60 vCPUs (Intel Xeon).", "r²SCAN single point in our DFT code (144 atoms): 152 s on 16 vCPUs (AMD EPYC)."]}